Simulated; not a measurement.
{"formula": "Cu2CdGeTe4", "space_group": "I-42m", "property": "vacancy", "of": {"defect": "Ge vacancy", "ends_as": "Cu on Ge's site, 4.3 Å from a vacancy of Cu", "charge": 0}, "method": {"name": "r²SCAN+rVV10 supercell, relaxed in a fixed cell", "program": "dft", "known_error": "In 25 pure metals the vacancy's energy was 0.3 eV from the measured one on average and up to 1.1 eV off, and five vacancies other than O's in compounds with a gap were 0.2 to 1.1 eV too low; no alloy or metallic compound was checked, and of magnetic compounds only two oxides, whose O vacancies were 0.3 and 0.9 eV too high."}, "notes": ["It is in a supercell of 64 atoms that repeats every 12.3 Å.", "In the compound the chemical potential of Ge is at most its element's, and wherever it is lower, the vacancy costs less by as much.", "This functional tends to spread holes that may really be localised, with a distortion and a deep level, and no starting structure was made to localise a single one.", "Only the neutral defect was calculated, though in a crystal with a gap a charged one may cost less.", "The values leave out spin–orbit coupling.", "The remaining notes are on the crystal's structure and ground state.", "r²SCAN+rVV10 puts Cu's and Ag's filled d levels too high, so such a compound's gap is typically 0.6 to 1.1 eV too narrow, and can close.", "With spin–orbit coupling a gap in r²SCAN+rVV10 is usually too narrow, so it needn't be nearer the real one than the gap without."], "caution": "Some of these results are doubtful; see the notes after them.", "values": {"formation_energy_with_its_atom_put_in_its_element_eV": 0.93, "the_same_with_no_atom_moved_eV": 2.11, "element_as": "Ge (space group Fd-3m)", "change_of_net_moment_muB": 0.0}, "structure": {"cell": {"a": 6.151, "c": 11.914}, "sites": [["Cu", "4d", 0, 0.5, 0.25], ["Cd", "2a", 0, 0, 0], ["Ge", "2b", 0, 0, 0.5], ["Te", "8i", 0.2359, 0.2359, 0.3623]], "relaxed_in": "r²SCAN+rVV10", "starting_structure": "a calculated one from the Materials Project"}, "ground_state": {"method": "r²SCAN+rVV10", "program": "dft", "energy_above_hull_meV_per_atom": 13, "magnetic_order": "none"}, "notes_on_the_results": {"notes": ["Relaxing moves the nearest atoms: 4 Te by 0.09 Å inwards on average. One Cu atom moves into the empty site and leaves its own, so the defect is an antisite, 4.3 Å from a vacancy of Cu. The distances that shorten by 0.4 Å or more, to under 3.6 Å, are 1 Cu–Te from 6.63 to 2.54 Å, 1 Cu–Te from 4.94 to 2.55 Å and 1 Cu–Te from 5.11 to 2.55 Å.", "The crystal's gap in r²SCAN+rVV10 is 0.16 eV, and the vacancy leaves 4.0 holes in the valence band or near it. Electrons or holes crowd the band of so small a cell, and an estimate of that, 0.27 eV, has been taken off the energy. Even so, the vacancy's energy can lie 0.5 eV from a lone one's.", "A learned potential (PET-OMat) gave DFT its first guess, and found no other low minimum by pushing the atoms around this vacancy. Four further starting structures for DFT had a new bond or two between the vacancy's anions. Those gave no clearly lower form. The potential also relaxed nearby atoms of other elements into the empty site. Only its lowest result was a further starting structure for DFT, with one Cu moved in from 4.3 Å away. That led to the lowest form. No run began with a new bond between the anions around the site that the Cu left, which might lower the form with the moved Cu. A form with the site still empty could persist behind a barrier, which wasn't calculated. Such a search can miss a still lower form. Also relaxed: the same site from its first guess, 0.68 eV higher (its largest move is Te's 0.24 Å)."]}, "run_times": {"this_property": ["The learned potential PET-OMat, relaxations of a supercell with a vacancy (63 atoms, 1 defect position): 21 s on 16 vCPUs (Intel Xeon).", "r²SCAN+rVV10 relaxation in a fixed cell, 7 runs (9 k-points): from 56 s (63 atoms, 5 steps) to 3.6 min (63 atoms, 11 steps) on 16 vCPUs, summing to 16 min.", "r²SCAN+rVV10 single point, 16 runs (63 atoms): from 30 s (9 k-points) to 5.1 min (9 k-points, spin-polarised) on 16 vCPUs, summing to 36 min.", "r²SCAN+rVV10 single point, 2 runs: 12 s (8 atoms, 72 k-points) and 8.6 min (63 atoms, 9 k-points, spin-polarised) on 4 vCPUs.", "Together these used 14 vCPU-hours.", "Its runs, timed or not, include those on the perfect crystal, but not any shared ones behind its element's energy.", "Besides those, the learned potential PET-OMat, relaxations with an atom of another element moved into the empty site: 3 min on 16 vCPUs (Intel Xeon), for 64 vacancies at once."]}}